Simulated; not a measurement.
{"formula": "La8Ag2Sn", "space_group": "C2/m", "property": "orbital make-up of the electronic states", "method": {"name": "r²SCAN, with Löwdin's projections of the states", "program": "our DFT code", "known_error": "In our tests on 61 crystals, our DFT code and VASP agreed within 0.05 eV on a centre and 1 point on a share nine times in ten, but another choice of orbitals often changes a share by 10 to 60% of itself, and typically moves a centre by 0.1 eV, or by 0.3 for an early metal's d and 0.7 for a metal's p."}, "notes": ["Our DFT code projects the states on free atoms' orbitals, made orthogonal by Löwdin's method, and our own script averages over energy, so counts and shares are approximate.", "A shell's centre is the mean energy of the middle 80% of its filled states, over all its element's atoms, and its marks are the means around their 10% and 90% points. Its count includes its share of the bonds, so a formally empty shell has one too.", "Energies are from the Fermi level, and states are counted down to −12 eV, or −17 for La 5d, Sn 5s and Sn 5p. A shell may have gaps between its marks, so its centre is a mean and needn't be a level. Weight in a distant band can pull a mark far out, and the centre too.", "Densities of states are of both spins, and are converged to about 5%, except beside narrow peaks and in dips. Those at the Fermi level are averaged over about 0.1 eV, so beside a steep edge they take in its tail.", "The rest of the states lies in shells that aren't named, such as most elements' outer s, or in no orbital, as between the atoms. Most metals' empty p shells aren't projected on, so their neighbours' counts and shares take in part of that weight.", "The d shell of La is wide enough to take in part of the neighbours' states, so its weight in the filled states and at the Fermi level can be too high.", "The f shell of La is empty in the free atom, so its count is mixed in from other states, and its weight in the filled states and at the Fermi level depends much on the projection.", "These states are calculated without spin–orbit coupling, which would split Sn 5p."], "structure": {"cell": {"a": 18.245, "b": 5.13, "c": 8.364, "beta": 115.33}, "sites": [["La", "4i", 0.0884, 0, 0.4562], ["La", "4i", 0.1799, 0, 0.9694], ["La", "4i", 0.3223, 0, 0.7247], ["La", "4i", 0.4589, 0, 0.2355], ["Ag", "4i", 0.3101, 0, 0.3428], ["Sn", "2a", 0, 0, 0]], "relaxed_in": "r²SCAN", "starting_structure": "a calculated one from the Alexandria database"}, "values": {"filled_shells": {"La 5d": {"electrons_per_atom": 2.3, "centre_eV": -1.11, "lower_mark_eV": -3.4, "upper_mark_eV": -0.2}, "La 4f": {"electrons_per_atom": 0.1, "centre_eV": -0.83, "lower_mark_eV": -3.6, "upper_mark_eV": -0.1}, "Ag 4d": {"electrons_per_atom": 9.7, "centre_eV": -5.16, "lower_mark_eV": -5.3, "upper_mark_eV": -5.1}, "Sn 5s": {"electrons_per_atom": 1.4, "centre_eV": -7.11, "lower_mark_eV": -7.2, "upper_mark_eV": -6.5}, "Sn 5p": {"electrons_per_atom": 2.8, "centre_eV": -1.91, "lower_mark_eV": -2.3, "upper_mark_eV": -0.8}}, "states_at_the_fermi_level_per_eV_per_atom": 1.02, "mean_states_per_eV_per_atom_in_ranges_from_the_fermi_level": {"−1.5 to 0 eV": 1.05, "−0.3 to 0 eV": 1.04, "0 to 0.3 eV": 0.99, "0 to 1.5 eV": 1.45}, "shares_at_the_fermi_level_percent": {"La 5d": 77, "La 4f": 8, "Sn 5p": 2, "Ag 4d": 1, "the rest": 12}, "states_at_the_fermi_level_per_eV_per_atom_of_its_element": {"La 5d": 1.08, "La 4f": 0.11, "Ag 4d": 0.066, "Sn 5s": 0.019, "Sn 5p": 0.28}}, "ground_state": {"method": "r²SCAN", "program": "our DFT code", "energy_above_hull_meV_per_atom": 30, "magnetic_order": "none"}, "notes_on_the_results": {"notes": ["Within 1.5 eV of the Fermi level the density of states, per eV and atom and averaged over about 0.1 eV, is highest (2.31) at the upper end of that range. Within 1.5 eV of the Fermi level it is lowest (0.41) at the lower end of that range."]}, "run_times": {"this_property": ["Our DFT code, r²SCAN single point with density of states (11 atoms, 245 k-points, 1,764-point k-mesh for the density of states): 2.1 min on 16 vCPUs (AMD EPYC)."]}}